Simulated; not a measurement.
{"formula": "ZnS", "space_group": "P6_3mc", "property": "orbital make-up of the electronic states", "method": {"name": "r²SCAN, with Löwdin's projections of the states", "program": "our DFT code", "known_error": "In our tests on 61 crystals, our DFT code and VASP agreed within 0.05 eV on a centre and 1 point on a share nine times in ten, but another choice of orbitals often changes a share by 10 to 60% of itself, and typically moves a centre by 0.1 eV, or by 0.3 for an early metal's d and 0.7 for a metal's p."}, "notes": ["Our DFT code projects the states on free atoms' orbitals, made orthogonal by Löwdin's method, and our own script averages over energy, so counts and shares are approximate.", "A shell's centre is the mean energy of the middle 80% of its filled states, over all its element's atoms, and its marks are the means around their 10% and 90% points. Its count includes its share of the bonds, so a formally empty shell has one too.", "In our tests against measurement (in arXiv:1505.05245 and arXiv:2007.11150), r²SCAN put the d states of Zn and Cd 1.6 to 3.2 eV too high.", "Energies are from the valence-band top, and states are counted down to −17 eV. A shell may have gaps between its marks, so its centre is a mean and needn't be a level. Weight in a distant band can pull a mark far out, and the centre too.", "The shares of the highest filled and the lowest empty state are means over any states that are degenerate with them. Those within 0.3 eV can differ, since a flatter band nearby can outweigh that state.", "The remaining notes are on the crystal's structure and ground state.", "The gap in r²SCAN is typically 20 to 30% too narrow, by our tests."], "caution": "Some of these results are doubtful; see the notes after them.", "structure": {"cell": {"a": 3.806, "c": 6.245}, "sites": [["Zn", "2b", "1/3", "2/3", 0], ["S", "2b", "1/3", "2/3", 0.3743]], "relaxed_in": "r²SCAN", "starting_structure": "a measured one from the Crystallography Open Database"}, "values": {"filled_shells": {"Zn 3d": {"electrons_per_atom": 10.0, "centre_eV": -6.14, "lower_mark_eV": -6.5, "upper_mark_eV": -5.2}, "S 3p": {"electrons_per_atom": 5.2, "centre_eV": -2.63, "lower_mark_eV": -5.8, "upper_mark_eV": -0.9}}, "shares_within_0.3_eV_of_the_valence_band_top_percent": {"S 3p": 88, "Zn 3d": 10, "the rest": 2}, "shares_within_0.3_eV_of_the_conduction_band_bottom_percent": {"S 3p": 5, "the rest": 95}, "shares_of_the_highest_filled_state_percent": {"S 3p": 89, "Zn 3d": 10, "the rest": 1}, "shares_of_the_lowest_empty_state_percent": {"the rest": 100}}, "ground_state": {"method": "r²SCAN", "program": "our DFT code", "energy_above_hull_meV_per_atom": 0, "magnetic_order": "none"}, "notes_on_the_results": {"notes": ["The rest of the states lies in shells that aren't named, such as most elements' outer s, or in no orbital, as between the atoms. At the conduction-band bottom it is so large that the named shells are a poor description. Most metals' empty p shells aren't projected on, so their neighbours' counts and shares take in part of that weight."]}, "run_times": {"this_property": ["Our DFT code, r²SCAN single point with density of states (4 atoms, 256 k-points, 2,601-point k-mesh for the density of states): 14 s on 4 vCPUs (Intel Xeon)."]}}